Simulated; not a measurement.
{"formula": "PaHIBr", "space_group": "R3m", "property": "relaxed structure and formation energy", "method": {"name": "r²SCAN+rVV10", "program": "dft", "known_error": "On compounds of Pa to Cm in our tests, with or without rVV10, it missed over 50 measured formation enthalpies by 0.07 to 0.08 eV per atom and 147 volumes by 2.2% on average. Its competing phases and elements may have used any of our builds. Put on one zero, their energies agreed within 0.13 meV per atom in nine of ten, but about one magnetic run in fifty ended in another state."}, "notes": ["A learned potential took the relaxation's first steps, and DFT finished it. No distortion of lower symmetry was looked for, except any that an order of spins or orbitals brings, so the crystal may be unstable against one.", "The values with spin–orbit coupling rest on a further run, with no atom moved and the spins started along c. All the others leave it out. With Pa to Cm we haven't tested the coupling's effect on the formation energy against measurement, and it can differ much between functionals and between programs.", "The hull is built from a list of measured and predicted phases of these elements, in the same method. Most of those were relaxed by a learned potential and then loosely by DFT, which in a few left the potential's cell as it was.", "In our tests the cohesive energies of Th to Cm missed by up to 1 eV per atom.", "The formation energy leaves out zero-point energy, which matters with so much hydrogen.", "Our list of phases has no other structure of this formula, so none was compared.", "Few compounds of Pa have been made, so a missing competing phase is likelier than usual.", "A partly filled 5f shell has several states in r²SCAN, and a calculation can end in one that is up to 0.1 eV per atom above the lowest, with another gap and another ranking of the magnetic orders. In our tests, r²SCAN's volumes for metals with moments on uranium, plutonium or americium ran from 6% too small to 15% too large.", "Protactinium has no stable isotope, so this crystal is radioactive.", "Without a U, r²SCAN+rVV10 can turn an insulating oxide or halide with moments into a metal.", "r²SCAN+rVV10 can give a metal moments that are too large, or that the real one lacks, and can choose the wrong order."], "caution": "Some of these results are doubtful; see the notes after them.", "structure": {"cell": {"a": 3.923, "c": 22.762}, "sites": [["Pa", "3a", 0, 0, 0], ["H", "3a", 0, 0, 0.3344], ["I", "3a", 0, 0, 0.7657], ["Br", "3a", 0, 0, 0.5778]], "relaxed_in": "r²SCAN+rVV10", "before_relaxation": {"source": "a calculated one from the Alexandria database", "space_group": "R3m", "cell": {"a": 3.924, "c": 24.156}, "sites": [["Pa", "3a", 0, 0, 0], ["H", "3a", 0, 0, 0.3346], ["I", "3a", 0, 0, 0.76], ["Br", "3a", 0, 0, 0.5828]]}}, "values": {"formation_energy_eV_per_atom": -1.115, "energy_above_hull_meV_per_atom": 5, "cohesive_energy_eV_per_atom": 4.15, "band_gap_eV": 0.0, "states_at_fermi_level_per_eV_per_atom": 0.05, "unenhanced_sommerfeld_coefficient_mJ_per_K2_per_mol_of_atoms": 0.13, "density_g_per_cm3": 7.21, "volume_Å3_per_atom": 25.28, "magnetic_order": "ferromagnetic", "kind_of_order_is_decided_in_this_method": false, "net_moment_μB_per_formula_unit": 2.0, "formation_energy_with_spin_orbit_eV_per_atom": -1.094, "band_gap_with_spin_orbit_eV": 0.0, "states_at_fermi_level_with_spin_orbit_per_eV_per_atom": 0.05, "dimensions_of_bonding": 2, "is_polar": true, "nearest_neighbours_Å": {"Pa–H": 2.26, "Pa–Br": 3.04, "H–I": 3.18}, "neighbours": {"Pa": "3 H at 2.26 Å, 3 Br at 3.04 Å and 3 I at 3.19 Å [PaH₃Br₃I₃ tricapped trigonal prism]", "H": "3 Pa at 2.26 Å", "I": "3 H at 3.18 Å and 3 Pa at 3.19 Å", "Br": "3 Pa at 3.04 Å"}, "shortest_distances_of_other_pairs_Å": {"Pa–Pa": 3.92}, "lowest_mixture_of_other_formulas": [{"formula": "PaHBr2", "space_group": "P6_3/mmc", "share_of_atoms": 0.5, "formation_energy_eV_per_atom": -1.279, "structure_is_from": "Alexandria"}, {"formula": "PaHI2", "space_group": "P6_3/mmc", "share_of_atoms": 0.5, "formation_energy_eV_per_atom": -0.962, "structure_is_from": "Alexandria"}], "energy_above_that_mixture_meV_per_atom": 5}, "notes_on_the_results": {"notes": ["The states at the Fermi level are averaged over about 0.1 eV. Its bands overlap so little that this average may be what gives it most of them, so they and the Sommerfeld coefficient are only rough.", "Through its 3 H, 3 I and 3 Br, Pa shares faces with 6 Pa.", "The strongest bonds, judged by their lengths, form layers, and the shortest contact between those is I–Br at 4.01 Å.", "The formation energy is relative to tetragonal Pa, H₂ molecules, solid I₂ and solid Br₂.", "The moments on protactinium are the spins alone, without the orbital moment, which opposes the spin and is usually as large or larger. The real moments on protactinium, and their order, may be quite different, and in many such metals they vanish.", "The magnetic order is undecided, since the lowest states are too close to rank with confidence.", "Any gap is under 0.05 eV, as the valence and conduction bands touch or nearly do. DFT can miss strong correlation in the 5f bands of protactinium, so the real states at the Fermi level may be quite different.", "With spin–orbit coupling any gap is at most 0.04 eV."]}, "run_times": {"relaxation_and_ground_state": ["The learned potential PET-MAD, first guess at the structure, which DFT may not use (4 atoms): 18 s on 4 vCPUs (AMD EPYC).", "r²SCAN+rVV10 single point, 5 runs: from 10 s (4 atoms, 242 k-points, light settings) to 23 s (8 atoms, 121 k-points, spin-polarised, light settings) on 4 vCPUs (Intel Xeon), summing to 78 s.", "r²SCAN+rVV10 single point, 4 runs (spin-polarised, light settings): from 8 s (8 atoms, 128 k-points) to 34 s (16 atoms, 64 k-points) on 16 vCPUs, summing to 60 s.", "r²SCAN+rVV10 relaxation, 3 runs (spin-polarised): from 13 s (4 atoms, 2,646 k-points, 2 steps) to 26 s (4 atoms, 400 k-points, 6 steps) on 16 vCPUs, summing to 61 s.", "r²SCAN+rVV10 single point with band energies, 4 runs (4 atoms, 2,646 k-points, spin-polarised): from 10 s (bands at 13 k-points) to 60 s (bands at 836 k-points) on 16 vCPUs, summing to 1.7 min.", "r²SCAN+rVV10 single point with density of states (4 atoms, 1,350 k-points, spin-polarised): 28 s on 16 vCPUs (Intel Xeon).", "r²SCAN+rVV10+SOC single point with density of states (4 atoms, 1,350 k-points): 88 s on 16 vCPUs (AMD EPYC).", "r²SCAN+rVV10+SOC single point with band energies (4 atoms, 1,350 k-points, bands at 12 k-points): 29 s on 16 vCPUs (Intel Xeon).", "Together these used 1.7 vCPU-hours."]}}